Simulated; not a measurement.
{"formula": "Nd4FeOS6", "space_group": "P6_3mc", "property": "orbital make-up of the electronic states", "method": {"name": "r²SCAN, with Löwdin's projections of the states", "program": "our DFT code", "known_error": "In our tests on 61 crystals, our DFT code and VASP agreed within 0.05 eV on a centre and 1 point on a share nine times in ten, but another choice of orbitals often changes a share by 10 to 60% of itself, and typically moves a centre by 0.1 eV, or by 0.3 for an early metal's d and 0.7 for a metal's p."}, "notes": ["Our DFT code projects the states on free atoms' orbitals, made orthogonal by Löwdin's method, and our own script averages over energy, so counts and shares are approximate.", "A shell's centre is the mean energy of the middle 80% of its filled states, over all its element's atoms, and its marks are the means around their 10% and 90% points. Its count includes its share of the bonds, so a formally empty shell has one too.", "What a shell has below the lowest energy that is counted, as in the 2s bands of N, O and F, is left out, so its count can be short.", "Energies are from the valence-band top, and states are counted down to −12 eV. A shell may have gaps between its marks, so its centre is a mean and needn't be a level. Weight in a distant band can pull a mark far out, and the centre too.", "The shares of the highest filled and the lowest empty state are means over any states that are degenerate with them. Those within 0.3 eV can differ, since a flatter band nearby can outweigh that state.", "The rest of the states lies in shells that aren't named, such as most elements' outer s, or in no orbital, as between the atoms. Most metals' empty p shells aren't projected on, so their neighbours' counts and shares take in part of that weight.", "The d shell of Nd is wide enough to take in part of the neighbours' states, so its weight in the filled states can be too high.", "The remaining notes are on the crystal's structure and ground state.", "Nd is calculated as trivalent, with its 4f electrons held in the core, so their moment and levels are left out. Its PAW file is pslibrary's, regenerated with an added f projector that was set by agreement with VASP.", "r²SCAN can choose the wrong magnetic order, or give one to a crystal that really has none."], "caution": "The crystal's structure or ground state is in some doubt; see the notes after the results.", "structure": {"cell": {"a": 9.341, "c": 6.719}, "sites": [["Nd", "2b", "1/3", "2/3", 0], ["Nd", "6c", 0.1976, 0.8024, 0.4689], ["Fe", "2a", 0, 0, 0.292], ["O", "2b", "1/3", "2/3", 0.3448], ["S", "6c", 0.1215, 0.8785, 0.0727], ["S", "6c", 0.4691, 0.5309, 0.7478]], "relaxed_in": "r²SCAN", "starting_structure": "a calculated one from the Materials Project"}, "values": {"filled_shells": {"Nd 5d": {"electrons_per_atom": 1.5, "centre_eV": -3.25, "lower_mark_eV": -4.8, "upper_mark_eV": -1.6}, "Fe 3d": {"electrons_per_atom": 6.3, "centre_eV": -3.12, "lower_mark_eV": -4.8, "upper_mark_eV": -0.3}, "O 2p": {"electrons_per_atom": 4.8, "centre_eV": -4.04, "lower_mark_eV": -4.8, "upper_mark_eV": -2.4}, "S 3p": {"electrons_per_atom": 4.8, "centre_eV": -2.72, "lower_mark_eV": -4.5, "upper_mark_eV": -1.2}}, "shares_within_0.3_eV_of_the_valence_band_top_percent": {"Fe 3d": 83, "S 3p": 9, "Nd 5d": 5, "the rest": 3}, "shares_within_0.3_eV_of_the_conduction_band_bottom_percent": {"Fe 3d": 78, "S 3p": 9, "Nd 5d": 8, "the rest": 4}, "shares_of_the_highest_filled_state_percent": {"Fe 3d": 80, "S 3p": 12, "Nd 5d": 5, "the rest": 3}, "shares_of_the_lowest_empty_state_percent": {"Fe 3d": 80, "S 3p": 8, "Nd 5d": 5, "the rest": 7}, "other_spins_edge_below_the_valence_band_top_eV": 0.54, "other_spins_edge_above_the_conduction_band_bottom_eV": 1.63, "top_and_bottom_have_opposite_spins": false}, "ground_state": {"method": "r²SCAN", "program": "our DFT code", "energy_above_hull_meV_per_atom": 37, "magnetic_order_without_4f_moments": "ferromagnetic", "kind_of_order_is_decided_in_this_method": false}, "notes_on_the_results": {"notes": ["The remaining notes are on the crystal's structure and ground state.", "The magnetic order is undecided, since an order that lay near or below parallel spins in rougher runs has no final run on this structure.", "A distortion to a lower symmetry strains the crystal by up to 0.8% and shifts atoms by up to 0.09 Å, which is averaged out in the structure that is given.", "Without a U, the gap in r²SCAN of a compound with moments on an open d shell can be several times too narrow."]}, "run_times": {"this_property": ["Our DFT code, r²SCAN single point with density of states (48 atoms, 4×4×4 k-mesh, 8×8×8 k-mesh for the density of states, spin-polarised): 51 min on 16 vCPUs (AMD EPYC)."]}}